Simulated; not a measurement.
{"formula": "Ti2PdC", "space_group": "P6_3/mmc", "property": "electric field gradients and quadrupole couplings", "method": {"name": "r²SCAN", "program": "our DFT code", "known_error": "In our tests on 74 crystals, 83 quadrupole couplings of various elements lay typically 10% from the measured ones, and within 25% four times in five, though small ones can be far off."}, "notes": ["The gradients are for atoms at rest. Vzz is the tensor's principal value of largest size. A coupling is the size of eQVzz/h, for the isotope's tabulated quadrupole moment Q (Stone, IAEA, INDC(NDS)-0833, 2021).", "The gradient at Pd is what is left of large parts that cancel. In our repeats of gradients over 0.3 × 10²¹ V/m² that passed our other checks, our DFT code's and VASP's sizes differed by over a quarter at 3 of 36 sites of Pd and 12 of 55 of Pt."], "caution": "Some of these results are doubtful; see the notes after them.", "values": {"sites": {"Ti": {"Vzz_1e21_V_per_m2": -0.01}, "Pd": {"Vzz_1e21_V_per_m2": 11.5, "asymmetry": 0.0, "isotope": "105Pd", "quadrupole_coupling_size_MHz": 184, "highest_NQR_line_MHz": 55.3}, "C": {"Vzz_1e21_V_per_m2": 0.19, "asymmetry": 0.0}}}, "structure": {"cell": {"a": 3.018, "c": 13.258}, "sites": [["Ti", "4f", "1/3", "2/3", 0.5901], ["Pd", "2c", "1/3", "2/3", 0.25], ["C", "2a", 0, 0, 0]], "relaxed_in": "r²SCAN", "starting_structure": "a calculated one, made by putting other elements into a structure from the Materials Project or the Crystallography Open Database and relaxing it with the learned potential PET-OMat"}, "ground_state": {"method": "r²SCAN", "program": "our DFT code", "energy_above_hull_meV_per_atom": 46, "magnetic_order": "none"}, "notes_on_the_results": {"notes": ["At Ti, a coarser mesh of k-points changes the gradient by 112%.", "At Pd and C, a coarser mesh of k-points may change the gradient by up to a quarter, or by 0.04 × 10²¹ V/m² where it is small.", "At Ti the asymmetry comes out as 0.00, with Vzz along c, and 49Ti's coupling and highest NQR line as 0.071 and 0.015 MHz. Only Vzz is given as a value, and it shows only that the gradient is near zero, since in a metal so small a one may be mostly the k-mesh's noise."]}, "run_times": {"this_property": ["Our DFT code, r²SCAN single point with electric field gradients (8 atoms, 5,103 k-points): 7 s on 16 vCPUs (AMD EPYC).", "Our DFT code, r²SCAN single point with electric field gradients (8 atoms, 2,205 k-points): 15 s on 4 vCPUs (AMD EPYC).", "Together these used 2.9 vCPU-minutes."]}}